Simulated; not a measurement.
{"formula": "Ba3Cd2Sb4", "space_group": "C2/m", "property": "electric field gradients and quadrupole couplings", "method": {"name": "r²SCAN+rVV10", "program": "dft", "known_error": "In our tests on 74 crystals, 83 quadrupole couplings of various elements lay typically 10% from the measured ones, and within 25% four times in five, though small ones can be far off."}, "notes": ["The gradients are for atoms at rest. Vzz is the tensor's principal value of largest size. A coupling is the size of eQVzz/h, for the isotope's tabulated quadrupole moment Q (Stone, IAEA, INDC(NDS)-0833, 2021). A site's number counts its element's sites in the structure's order.", "Spin–orbit coupling is left out, which can move the gradients at and beside Sb. In our tests it moved some heavy elements' by next to nothing, and Bi's in Bi₂Se₃ by over half."], "caution": "Some of these results are doubtful; see the notes after them.", "structure": {"cell": {"a": 17.936, "b": 4.878, "c": 7.725, "beta": 112.17}, "sites": [["Ba", "2a", 0, 0, 0], ["Ba", "4i", 0.1426, 0, 0.5911], ["Cd", "4i", 0.3321, 0, 0.0293], ["Sb", "4i", 0.2074, 0, 0.1954], ["Sb", "4i", 0.4974, 0, 0.3152]], "relaxed_in": "r²SCAN+rVV10", "starting_structure": "a measured one from the Crystallography Open Database"}, "values": {"sites": {"Ba1": {"Vzz_1e21_V_per_m2": 6.68, "asymmetry": 0.09, "isotope": "137Ba", "quadrupole_coupling_size_MHz": 38.1, "highest_NQR_line_MHz": 19.1}, "Ba2": {"Vzz_1e21_V_per_m2": 2.33, "asymmetry": 0.11, "isotope": "137Ba", "quadrupole_coupling_size_MHz": 13.3, "highest_NQR_line_MHz": 6.65}, "Cd": {"Vzz_1e21_V_per_m2": 3.14, "asymmetry": 0.85}, "Sb1": {"Vzz_1e21_V_per_m2": -8.83, "asymmetry": 0.97, "Vzz_axis": "at 76° to its shortest bond (to Cd)", "isotope": "121Sb", "quadrupole_coupling_size_MHz": 116, "highest_NQR_line_MHz": 30.8}, "Sb2": {"Vzz_1e21_V_per_m2": 36.7, "asymmetry": 0.64, "Vzz_axis": "towards a neighbouring Sb", "isotope": "121Sb", "quadrupole_coupling_size_MHz": 482, "highest_NQR_line_MHz": 135}}}, "ground_state": {"method": "r²SCAN+rVV10", "program": "dft", "energy_above_hull_meV_per_atom": 0, "magnetic_order": "none"}, "notes_on_the_results": {"notes": ["By Löwdin's projections, Sb1's p orbital along the axis of Vzz holds 1.41 electrons, and the two across it 1.40 each on average; Sb2's p orbital along the axis of Vzz holds 0.98 electrons, and the two across it 1.41 each on average. These counts move charge from anions to cations, so they compare only between sites with like neighbours, and to about 0.03 electron. In our tests such counts followed large changes of a gradient, but not always those of about 10%.", "At Ba1, Ba2 and Cd, a coarser mesh of k-points may change the gradient by up to a quarter, or by 0.04 × 10²¹ V/m² where it is small.", "Where the asymmetry is near 1, Vzz's sign and axis say little.", "The remaining notes are on the crystal's structure and ground state.", "The ground state's bands, in r²SCAN+rVV10, touch or overlap only slightly, and that functional can close a real gap."]}, "run_times": {"this_property": ["r²SCAN+rVV10 single point with electric field gradients, 2 runs (9 atoms): 32 s (648 k-points) and 50 s (1,617 k-points) on 16 vCPUs (AMD EPYC).", "r²SCAN+rVV10 single point (9 atoms, 300 k-points): 24 s on 16 vCPUs (AMD EPYC).", "Together these used 28 vCPU-minutes."]}}